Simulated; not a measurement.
{"formula": "V3P6O20", "space_group": "C222_1", "property": "relaxed structure and formation energy", "method": {"name": "r²SCAN+U (U = 1 eV on V)", "program": "dft", "known_error": "On oxides and halides with a U in our tests, it missed measured formation enthalpies by 0.03 eV per atom and volumes by 1% on average. Its competing phases and elements may have used any of our builds. Put on one zero, their energies agreed within 0.13 meV per atom in nine of ten, but about one magnetic run in fifty ended in another state."}, "notes": ["A learned potential took the relaxation's first steps, and DFT finished it. No distortion of lower symmetry was looked for, except any that an order of spins or orbitals brings, so the crystal may be unstable against one.", "The hull is built from a list of measured and predicted phases of these elements, in the same method. Most of those were relaxed by a learned potential and then loosely by DFT, which in a few left the potential's cell as it was.", "The energies of the metals with a U, and of O₂, F₂ and Cl₂, each have a shift that is fitted to measured formation enthalpies.", "A label such as V1 counts that element's sites, in the structure's order.", "The formation energy is relative to V's fitted energy, black P (measured enthalpies usually start from red P or else from white P, which lies higher) and O₂'s fitted energy.", "Our list of phases has no other structure of this formula, so none was compared.", "The relaxed crystal is itself among the listed phases, one from the Materials Project.", "In our tests on oxides, the gap in r²SCAN with a U missed measured ones by 0.5 eV on average, and was about as often too wide as too narrow.", "r²SCAN+U can choose the wrong magnetic order, or give one to a crystal that really has none."], "caution": "Some of these results are doubtful; see the notes after them.", "structure": {"cell": {"a": 10.121, "b": 13.21, "c": 12.222}, "sites": [["V", "4a", 0.1475, 0, 0], ["V", "4b", 0, 0.2896, 0.25], ["V", "4b", 0, 0.7554, 0.25], ["P", "8c", 0.0547, 0.202, 0.4857], ["P", "8c", 0.2307, 0.1319, 0.32], ["P", "8c", 0.2422, 0.0662, 0.7764], ["O", "8c", 0.0202, 0.288, 0.4078], ["O", "8c", 0.0394, 0.1131, 0.0266], ["O", "8c", 0.0778, 0.2362, 0.6007], ["O", "8c", 0.1264, 0.3529, 0.7984], ["O", "8c", 0.1311, 0.1387, 0.7933], ["O", "8c", 0.1319, 0.3884, 0.2312], ["O", "8c", 0.135, 0.1859, 0.2449], ["O", "8c", 0.1969, 0.1595, 0.443], ["O", "8c", 0.1967, 0.0145, 0.3156], ["O", "8c", 0.2326, 0.4943, 0.381]], "relaxed_in": "r²SCAN+U (U = 1 eV on V)", "before_relaxation": {"source": "a calculated one from the Materials Project", "space_group": "C222_1", "cell": {"a": 10.253, "b": 13.406, "c": 12.346}, "sites": [["V", "4a", 0.1396, 0, 0], ["V", "4b", 0, 0.2946, 0.25], ["V", "4b", 0, 0.7618, 0.25], ["P", "8c", 0.0535, 0.2032, 0.4854], ["P", "8c", 0.231, 0.1385, 0.3189], ["P", "8c", 0.2403, 0.0609, 0.7765], ["O", "8c", 0.0141, 0.2883, 0.411], ["O", "8c", 0.0368, 0.1111, 0.0264], ["O", "8c", 0.0744, 0.2337, 0.6019], ["O", "8c", 0.1264, 0.3445, 0.7984], ["O", "8c", 0.1276, 0.1323, 0.7886], ["O", "8c", 0.1323, 0.3961, 0.2365], ["O", "8c", 0.136, 0.1912, 0.2444], ["O", "8c", 0.1962, 0.1633, 0.4428], ["O", "8c", 0.1992, 0.0214, 0.3141], ["O", "8c", 0.2419, 0.4977, 0.3843]]}}, "values": {"formation_energy_eV_per_atom": -2.46, "energy_above_hull_meV_per_atom": 29, "band_gap_eV": 0.63, "gap_is_direct": true, "least_direct_gap_eV": 0.63, "density_g_per_cm3": 2.68, "volume_Å3_per_atom": 14.09, "magnetic_order": "ferromagnetic", "kind_of_order_is_decided_in_this_method": true, "net_moment_μB_per_formula_unit": 5.0, "dimensions_of_bonding": 3, "is_polar": false, "nearest_neighbours_Å": {"P–O": 1.48, "V–O": 1.88}, "neighbours": {"V1": "4 O (2 at 1.88 and 2 at 1.90 Å) [VO₄ tetrahedron, angles 100 to 118°]", "V2": "6 O (2 at 1.88 and 4 at 1.94 Å) [VO₆ octahedron, angles 87 to 93°]", "V3": "6 O (2 at 1.99, 2 at 2.00 and 2 at 2.01 Å) [VO₆ octahedron, angles 87 to 93°]", "P1, P2 and P3": "4 O at 1.48 to 1.63 Å", "O1, O2, O3, O4, O5, O6, O7 and O10": "1 P at 1.48 to 1.53 Å and 1 V at 1.88 to 2.01 Å (P–O–V 124 to 164°)", "O8 and O9": "2 P at 1.58 to 1.63 Å (125 to 127° apart)"}, "lowest_mixture_of_other_formulas": [{"formula": "VP3O9", "space_group": "Cc", "share_of_atoms": 0.448, "formation_energy_eV_per_atom": -2.471, "structure_is_from": "the Materials Project"}, {"formula": "VP2O7", "space_group": "P-1", "share_of_atoms": 0.345, "formation_energy_eV_per_atom": -2.462, "structure_is_from": "Alexandria"}, {"formula": "VPO4", "space_group": "Cmcm", "share_of_atoms": 0.207, "formation_energy_eV_per_atom": -2.574, "structure_is_from": "the Materials Project"}], "energy_above_that_mixture_meV_per_atom": 29}, "notes_on_the_results": {"notes": ["Through its 4 O, V1 shares corners with 4 P. Through their 6 O, V2 and V3 each share corners with 6 P. Through their 4 O, P1 and P3 each share corners with 3 V and 1 P (P–O–P 125 to 127°). Through its 4 O, P2 shares corners with 2 V and 2 P (P–O–P 125 to 127°).", "Occupations of the d shells' natural orbitals, out of 1 for each spin, with U = 1 eV on V: V1, majority 0.99, 0.98, 0.20, 0.18 × 2 and minority 0.16, 0.15 × 2, 0.09, 0.07; V2, majority 0.99, 0.31, 0.30, 0.23, 0.22 and minority 0.27 × 2, 0.17, 0.16, 0.11; V3, majority 0.98, 0.97, 0.22, 0.20, 0.13 and minority 0.19, 0.18, 0.09, 0.07, 0.06.", "The electrons with a U may settle in several states, and this is the lowest that a search found in this cell.", "The band gap is direct, at a point near k = (0.33, 0, 0). Both edges of the gap belong to the majority spin. Here k is in the reciprocal axes of the conventional cell."]}, "run_times": {"relaxation_and_ground_state": ["The learned potential PET-OMat, first guess at the structure, which DFT may not use (58 atoms): 27 s on 4 vCPUs (AMD EPYC).", "r²SCAN+U single point, 41 runs: from 18 s (58 atoms, 8 k-points, spin-polarised, light settings) to 6.8 min (116 atoms, 36 k-points, spin-polarised) on 16 vCPUs, summing to 52 min.", "r²SCAN+U search for the lowest filling of the orbitals (58 atoms, 4 k-points, spin-polarised, light settings): 15 min on 16 vCPUs (AMD EPYC).", "r²SCAN+U search for the lowest filling of the orbitals (58 atoms, 4 k-points, spin-polarised, light settings): 52 s on 4 vCPUs (AMD EPYC).", "r²SCAN+U relaxation, 2 runs (58 atoms, 32 k-points, spin-polarised): 83 s (5 steps) and 1.7 min (8 steps) on 16 vCPUs (AMD EPYC).", "r²SCAN+U single point with band energies, 2 runs (58 atoms, 72 k-points, spin-polarised): 97 s (bands at 20 k-points) and 3.4 min (bands at 56 k-points) on 16 vCPUs (AMD EPYC).", "Together these used 20 vCPU-hours."]}}